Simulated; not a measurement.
{"formula": "Sr2Ru3O8", "space_group": "C2/m", "property": "altermagnetism and spin splitting", "method": {"name": "r²SCAN", "program": "dft", "known_error": "Its classing of a given order agreed with a second analysis for all 137 antiferromagnets in our tests, so it is as sure as the calculated order and structure."}, "notes": ["The remaining notes are on the crystal's structure and ground state.", "r²SCAN can choose the wrong magnetic order, or give one to a crystal that really has none."], "caution": "The crystal's structure or ground state is in some doubt; see the notes after the results.", "structure": {"cell": {"a": 11.507, "b": 6.346, "c": 5.272, "beta": 110.88}, "sites": [["Sr", "4i", 0.2804, 0, 0.8296], ["Ru", "2a", 0, 0, 0], ["Ru", "4h", 0, 0.2569, 0.5], ["O", "4i", 0.0929, 0, 0.4059], ["O", "4i", 0.3993, 0, 0.5289], ["O", "8j", 0.0982, 0.2154, 0.8869]], "relaxed_in": "r²SCAN", "starting_structure": "a calculated one, made by putting other elements into a structure from the Materials Project or the Crystallography Open Database and relaxing it with the learned potential PET-OMat"}, "values": {"is_altermagnet": false, "largest_spin_moment_within_a_sphere_μB": 1.05}, "ground_state": {"method": "r²SCAN", "program": "dft", "energy_above_hull_meV_per_atom": 39, "magnetic_order": "antiferromagnetic"}, "notes_on_the_results": {"notes": ["In the calculated order, spins are opposed in all of the Ru2–Ru2 pairs at 3.08 Å and in all of the Ru1–Ru2 pairs at 3.10 Å. An element's sites are numbered as they come in the structure. The real crystal's pattern can be another.", "It isn't an altermagnet, since a translation takes one spin's atoms to the other's, which makes the two spins' bands the same at every k-point. None of the orders that were searched is one.", "The remaining notes are on the crystal's structure and ground state.", "Without a U, the gap in r²SCAN of a compound with moments on an open d shell can be several times too narrow.", "The ground state leaves out spin–orbit coupling, which is strong on Ru, and can change or remove the moments, and with them the order and any gap."]}}